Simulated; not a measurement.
{"property": "capture of carriers at a defect's level", "host": "bixbyite In₂O₃", "formula": "In2O3", "space_group": "Ia-3", "defect": "Zn on a site of In next to an interstitial H", "symbol": "Zn_In–H_i", "level": "(+1/0)", "lies_on": "site 2 of In's 2 kinds (6 O at a mean 2.19 Å in the crystal)", "method": "Every value is calculated by DFT, and not measured, in our plane-wave PAW DFT code. Each is under its method's name: the screened hybrid HSE06; DD-r²SCAN, which is r²SCAN with a share of 1/ε∞ = 0.232 of unscreened exact exchange; the middle-range hybrid HISS; or plain r²SCAN, whose gap is too narrow. The cell has 160 sites, on r²SCAN's lattice, with one mean-value k-point and smooth cutoffs centred on 510 eV (HSE06 and HISS) and 540 eV (DD-r²SCAN and r²SCAN). Each charge's start came from a search of many sites, shapes and spins in r²SCAN and HSE06, on an earlier build. HSE06 relaxed those starts. To find two states that a downhill path joins, one charge's structure is then given the other charge and relaxed. Each method relaxed both states at those spins, and followed each along the line through the minima, with closed shells kept unpolarised. Lower electronic states were searched for at both minima's structures, and not at the other points. The points take a looser SCF tolerance than the default, which moved a test's energy by under 0.2 meV. Where the carrier leaves its orbital on the defect, the difference of the two curves is extended as a straight line. Levels have Kumagai and Oba's correction (Phys. Rev. B 89, 195205), and count from that method's own band edges. The ions beyond the cell are added, as a second vibration that a point charge displaces, to the relaxation energies, Huang–Rhys factors, light, barriers and cross-sections. Cross-sections follow Alkauskas, Yan and Van de Walle (Phys. Rev. B 90, 075202), on each method's anharmonic curves. All take HSE06's electron–phonon coupling with the bands within 26 meV of the edge, uncorrected for the cell's charge, and a point charge's Sommerfeld factor at HSE06's harmonic mean mass. That analysis is by our own code. There is no spin–orbit coupling, dispersion term, vibrational entropy or narrowing of the gap by vibrations.", "lab_check": {"result": "This kind missed most of the marks that were set before it was compared with measurements. Only its levels passed. The figures are HSE06's, mostly for Si, Ge and GaN, and no gate oxide or silicon nitride was checked.", "levels": "Passed in HSE06 and DD-r²SCAN, and missed in the other two. 55 of 57 were found, and missed by 0.13 eV on average (10% of the gap), and by up to 0.67. DD-r²SCAN's missed by 0.13, HISS's by 0.18 and r²SCAN's by 0.28. Differences within a host missed by 0.14 eV, which is 90% of their mean size, though those over 0.2 eV had the right sign in 93% of pairs. The only three in oxides (Ga₂O₃ and ZnO) were all about 0.4 eV too shallow (34 to 71% of their depth). HSE06's gaps of GaN and AlN are 8% too narrow, and the other hybrids' 5 to 16% too wide. Oxides' gaps may be further off.", "relaxation_energies": "Missed. 20 were too large by 0.17 eV on average (53% of the measured mean), as an offset and not a factor, and the other hybrids' were larger still. In GaN about 0.07 eV of that comes from how the measured ones are defined. Changes within a host were good to 28%, and those over 0.1 eV had the right sign in 96% of pairs. Ten phonon energies were 37% too low, largely as they leave out the ions beyond the cell.", "light": "Missed. All 16 energies were too low, by 0.45 eV on average (17%; DD-r²SCAN's missed by 12% and HISS's by 11%) and by up to 1.3 in ZnO, though changes over 0.2 eV within a host all had the right sign. Ten widths in GaN were within 11% on average, but their order was unreliable.", "cross_sections": "Missed badly. 30 of 44 got a value. The 16 that release under three times their relaxation energy were off by a median factor of 10, and by up to 10⁵. The other 14 were off by a median factor of about 6,000, and by up to 10¹⁰ or more, nearly all too low, as were all 7 at attractive centres.", "barriers": "Missed. The cross-sections' own had a value for only 11, which missed by 0.02 eV on average, or as much as their size. Of the 16 classical barriers on the curves, 8 were under 0.1 eV, and the rest were 0.12 to 2.3 eV. So a high barrier or a small cross-section here doesn't show that the real capture is slow."}, "known_error": "A random sample, of 69 levels of 25 defects, was repeated in HSE06 in a cell about twice as large, at one k-point. In gaps over 2 eV the levels moved by 0.3% of the gap on average, the relaxation energies by 1.5% of their mean and the barriers by 5% of theirs. In narrower gaps those were 1.3%, 7% and 27%, the last mostly in a few cases. Cross-sections typically moved under twofold, but at worst by over 10⁵ (in Ge). By the later, fuller set of those repeats, about one in nine distances between the minima, and one in seven Huang–Rhys factors, moved by 10% or more. Searching 26 crossings in all coordinates changed their barriers by about 20% of their mean, and lowered 5 by over 0.1 eV. In a small cell, VASP's HSE06 repeated 172 sums of the two relaxation energies to 0.3% of their mean in the wider gaps, and to 0.5% in the narrower. In one more it ended in another electronic state, and was 55% higher. A barrier that rests on an extended curve is rough. Searching 61 defects again, with three times the random moves, found a lower state at 7 of their 183 stable charges (4%).", "definitions": "Q is the mass-weighted distance along the straight line from the higher charge's minimum (x = 0) to the lower's (x = 1). A charge's relaxation energy is its energy at the other's structure above its own minimum. Its phonon energy is from the cell's curvature along Q about that minimum, and its Huang–Rhys factor counts the phonons in its relaxation. A barrier on the curves is the least classical energy at which the two states meet, with the carrier at its band's edge. Tunnelling or a crossing off the line can make a real activation energy far lower, and a repulsive centre's field adds to it. Marcus's is (released − λ)²/4λ, for the mean relaxation energy λ, where the two are within twofold. A capture is inverted if it releases more than the final charge's relaxation energy. Light's energies are vertical ones, between the level and that band's edge. They're given where they lie in the gap and both charges keep the carrier on the defect, and don't show that it glows. A width is at half height, for a Gaussian. It takes one vibration along the line for all those in the cell, and so is narrower than they would give wherever soft and stiff ones both take part. A cross-section is for direct capture by many phonons alone, into one final structure, and is the coefficient over √(3kT/m), with the density-of-states mass. It leaves out capture through excited or hydrogen-like states, other vibrations, Auger capture and light, so a real one can be far larger. The carrier is taken to be in its band, though many oxides trap holes by themselves. A host's atom between the sites, with an empty site beside it, has sometimes just swung aside by about 1 Å, with its bonds whole. A small v is a vacancy.", "notes_with_values_in_HSE06_unless_they_name_another_method": ["In this host HSE06 traps a hole with no defect, about 0.12 eV from its band's edge. So a defect binds one only by as much as its level is deeper than that.", "Some of these results are doubtful; see the notes after them."], "band_gap_eV": {"HSE06": 2.6, "DD-r²SCAN": 3.52, "HISS": 3.55, "r²SCAN": 1.67}, "level_above_valence_band_eV": {"HSE06": 0.29, "DD-r²SCAN": 0.83, "HISS": 0.78, "r²SCAN": 0.08}, "distance_between_the_minima_u½Å": {"HSE06": 1.5, "DD-r²SCAN": 3.28, "HISS": 3.46, "r²SCAN": 1.2}, "longest_move_of_an_atom_Å": {"HSE06": 0.09, "DD-r²SCAN": 0.28, "HISS": 0.3, "r²SCAN": 0.08}, "part_of_each_relaxation_energy_from_ions_beyond_the_cell_eV": 0.22, "states": [{"charge": 1, "net_spin_μB": 1, "structure_in_HSE06": "One H lies between the sites, with 1 O at 1.00 Å. One Zn lies 0.36 Å from a 6-fold site of In, with 6 O at 2.00 to 2.45 Å and 1 H at 2.15 Å. Those two atoms are 2.15 Å apart.", "relaxation_is_a_rough_one_from_an_extended_curve_in": "HSE06 and r²SCAN", "relaxation_energy_eV": {"HSE06": 0.5, "DD-r²SCAN": 0.72, "HISS": 0.95, "r²SCAN": 0.39}, "phonon_energy_meV": {"HSE06": 34, "DD-r²SCAN": 26, "HISS": 27, "r²SCAN": 31}, "Huang_Rhys_factor": {"HSE06": 11.0, "DD-r²SCAN": 22.0, "HISS": 30.0, "r²SCAN": 8.6}}, {"charge": 0, "net_spin_μB": 0, "structure_in_HSE06": "One H lies between the sites, with 1 O at 1.00 Å. One Zn lies on a 6-fold site of In, with 6 O at 2.05 to 2.40 Å and 1 H at 2.11 Å. Those two atoms are 2.11 Å apart.", "relaxation_energy_eV": {"HSE06": 0.6, "DD-r²SCAN": 1.4, "HISS": 1.52, "r²SCAN": 0.47}, "phonon_energy_meV": {"HSE06": 37, "DD-r²SCAN": 34, "HISS": 34, "r²SCAN": 38}, "Huang_Rhys_factor": {"HSE06": 13.0, "DD-r²SCAN": 38.0, "HISS": 41.0, "r²SCAN": 9.8}}], "electron_capture": {"reaction": "Zn_In–H_i(+1) + e⁻ → Zn_In–H_i(0)", "centre": "attractive", "energy_released_eV": {"HSE06": 2.32, "DD-r²SCAN": 2.69, "HISS": 2.76, "r²SCAN": 1.59}, "Marcus's_barrier_eV": {"HSE06": 1.41, "DD-r²SCAN": 0.63, "HISS": 0.47, "r²SCAN": 0.78}, "emitted_light_eV": {"HSE06": 1.71, "DD-r²SCAN": 1.29, "HISS": 1.24, "r²SCAN": 1.12}, "its_width_at_0_K_eV": {"HSE06": 0.42, "DD-r²SCAN": 0.53, "HISS": 0.54, "r²SCAN": 0.39}, "absorbed_light_that_frees_the_carrier_eV": {"DD-r²SCAN": 3.41}, "doubts_on_the_cross_section": "In HSE06 the capture releases over three times its relaxation energy, where one vibration gives far too little, and other routes usually take over. The coupling along the line is very weak, as it is where symmetry forbids it, so other vibrations, or a band just past the edge, may carry the capture. An attractive centre often captures much faster through its hydrogen-like states.", "direct_multiphonon_cross_section_at_300_K_cm²": {"HSE06": "under 1e-24", "r²SCAN": 2.3e-21}, "in_HSE06": {"coupling_eV_per_u½Å": 0.0039, "coupling_taken_at": "Zn_In–H_i(+1)", "Sommerfeld_factor_at_300_K": 7.3}}, "hole_capture": {"reaction": "Zn_In–H_i(0) + h⁺ → Zn_In–H_i(+1)", "centre": "neutral", "energy_released_eV": {"HSE06": 0.29, "DD-r²SCAN": 0.83, "HISS": 0.78, "r²SCAN": 0.08}, "barrier_rests_on_an_extended_curve_in": "HSE06, DD-r²SCAN, HISS and r²SCAN", "barrier_on_the_curves_eV": {"HSE06": 0.02, "DD-r²SCAN": 0.02, "HISS": 0.04, "r²SCAN": 0.07}, "Marcus's_barrier_eV": {"HSE06": 0.03, "DD-r²SCAN": 0.01, "HISS": 0.04, "r²SCAN": 0.07}, "emitted_light_eV": {"DD-r²SCAN": 0.11}, "absorbed_light_that_frees_the_carrier_eV": {"HSE06": 0.89, "DD-r²SCAN": 2.23, "HISS": 2.3, "r²SCAN": 0.55}, "direct_multiphonon_cross_section_at_300_K_cm²": {"HSE06": 9.2e-16, "r²SCAN": 1.1e-16}, "in_HSE06": {"coupling_eV_per_u½Å": 0.011, "coupling_taken_at": "Zn_In–H_i(+1)", "Sommerfeld_factor_at_300_K": 1.0, "coefficient_at_300_K_cm³_per_s": 4.8e-09, "cross_section_cm²": {"150 K": 1.3e-15, "450 K": 7.5e-16}, "its_activation_energy_near_300_K_eV": -0.01}}, "agreement_between_methods": {"the_level_lies": {"in the gap's lower half": "HSE06, DD-r²SCAN, HISS and r²SCAN"}, "the_lower_barrier_on_the_curves_is": {"the hole's": "HSE06, DD-r²SCAN, HISS and r²SCAN"}, "the_electron's_capture_is": {"inverted": "HSE06, DD-r²SCAN, HISS and r²SCAN"}, "the_hole's_capture_is": {"not inverted": "HSE06, HISS and r²SCAN", "inverted": "DD-r²SCAN"}, "range_of_λ_among_the_hybrids_as_percent_of_its_mean": 72}, "atoms_in_HSE06": {"orbital_that_takes_the_carrier": "By Löwdin's projections at x = 0.5 and one k-point, which can make like atoms differ, it has 19% on O4 (mostly p), 18% on O5 (mostly p), 15% on O6 (mostly p), 13% on O3 (mostly p) and 7% on Zn1 (mostly d), and 6% on the half of the atoms that is furthest from the defect.", "bonds_and_near_distances_that_change_most_Å_from_+1_to_0": ["O5–Zn1 2.035 → 2.148", "O4–Zn1 2.029 → 2.135", "In5–O4 2.206 → 2.125", "In4–O5 2.198 → 2.122", "O6–Zn1 2.041 → 2.111", "In3–O6 2.188 → 2.138"], "columns": "atom | place at x = 0, in Å from the defect's middle | move to x = 1, in Å | moments at x = 0 and 1, in μB | Bader charges likewise", "nearest_atoms": ["H1 | -0.14 -1.06 -0.12 | 0.01 -0.04 0.01 | 0.00 0.00 | 0.62 0.62", "Zn1 | 0.14 1.06 0.12 | 0.01 -0.07 0.00 | 0.09 0.00 | 1.42 1.37", "O1 | -0.89 -0.98 -0.78 | 0.01 -0.01 0.01 | 0.00 0.00 | -1.34 -1.34", "O2 | 1.09 -0.79 0.95 | 0.01 -0.03 0.01 | 0.00 0.00 | -1.33 -1.33", "O3 | 1.28 1.98 1.49 | 0.02 -0.01 0.02 | 0.15 0.00 | -1.23 -1.31", "O4 | 1.60 1.50 -1.22 | 0.07 0.03 -0.06 | 0.22 0.00 | -1.19 -1.31", "O5 | -1.41 1.48 1.37 | -0.07 0.03 0.06 | 0.20 0.00 | -1.20 -1.31", "O6 | -1.08 1.86 -1.30 | -0.03 0.01 -0.02 | 0.19 0.00 | -1.20 -1.30", "In1 | -2.49 -2.25 0.08 | 0.00 0.00 0.00 | 0.00 0.00 | 1.98 1.98", "In2 | -0.25 -2.25 -2.51 | 0.00 0.01 0.00 | 0.00 0.00 | 1.98 1.97", "O7 | 1.27 -3.17 -1.36 | 0.00 0.00 0.00 | 0.00 0.00 | -1.31 -1.32", "O8 | -1.12 -3.17 1.49 | 0.00 0.00 0.00 | 0.00 0.00 | -1.31 -1.32", "In3 | -2.47 0.39 -2.13 | 0.01 0.03 0.00 | 0.00 0.00 | 1.98 1.97", "In4 | -2.44 0.34 2.94 | 0.00 0.03 -0.01 | 0.00 0.00 | 1.97 1.97", "In5 | 2.61 0.35 -2.81 | 0.00 0.03 0.01 | 0.00 0.00 | 1.97 1.97"]}, "curves_in_HSE06": {"columns": "x | Q in u½Å | the cell's energy in eV above its own minimum, of Zn_In–H_i(+1) | of Zn_In–H_i(0). Brackets mark a point that the curve leaves out, as one charge's electrons are changing their state there or before it, and a dash one that wasn't obtained.", "points": ["-2.68 | -4.03 | 2.619 | 5.451", "-2.01 | -3.02 | 1.415 | 3.592", "-1.35 | -2.03 | 0.615 | 2.155", "-0.69 | -1.03 | 0.153 | 1.093", "0.00 | 0.00 | 0.000 | 0.379", "0.25 | 0.38 | 0.019 | 0.212", "0.50 | 0.75 | 0.072 | 0.094", "0.75 | 1.13 | 0.157 | 0.023", "1.00 | 1.50 | (0.264) | 0.000", "1.61 | 2.42 | (0.482) | 0.138", "2.27 | 3.42 | – | 0.598", "2.95 | 4.44 | – | 1.400", "3.66 | 5.50 | – | 2.603"]}, "host_crystal": {"primitive_cell_Å": ["5.0785 5.0785 5.0785", "5.0785 -5.0785 -5.0785", "-5.0785 5.0785 -5.0785"], "supercell_matrix": [[-1, 1, 0], [-1, -1, -2], [-1, -2, -1]], "nearest_image_Å": 14.4, "means_over_directions_in_r²SCAN": {"optical_permittivity": 4.31, "static_permittivity": 10.5, "mean_longitudinal_optical_phonon_meV": 70}, "masses_of_one_band_and_valley_in_HSE06": {"electron": {"density_of_states": 0.22, "harmonic_mean": 0.22}, "hole": {"density_of_states": 5.0, "harmonic_mean": 4.4}}}, "notes_on_the_results": {"notes_with_values_in_HSE06_unless_they_name_another_method": ["This Zn_In–H_i(+1) lies 0.14 eV above the lowest that was found at that charge, and so is metastable. The level between the two charges' lowest states is at 0.43 eV from the valence band's edge.", "In DD-r²SCAN and HISS an atom ended over 0.25 Å from its start, so the values are for another structure than HSE06's.", "In DD-r²SCAN and HISS the carrier changes its orbital on the defect between the minima. The curves keep to one orbital, so barriers beyond that change are less sure.", "With no defect, this host traps two holes in HSE06 as an O–O bond, and this level is little deeper than that, if at all. "]}, "run_times": ["HSE06 relaxation and search for lower electronic states in our DFT code, 4 runs (161 atoms): 24 to 43 s each on one H100.", "HSE06 in our DFT code: both charges' relaxations, the points of both curves, and the searches for lower electronic states (161 atoms): 233 s on one H100.", "HSE06 relaxation of the perfect supercell, and band edges in the primitive cell, in our DFT code (160 atoms): 18 s on one H200.", "HSE06 electron–phonon couplings with the band edges in our DFT code (161 atoms): 262 s on one H100.", "DD-r²SCAN in our DFT code: both charges' relaxations, the points of both curves, and the searches for lower electronic states (161 atoms): 451 s on one H100.", "DD-r²SCAN relaxation of the perfect supercell, and band edges in the primitive cell, in our DFT code (160 atoms): 17 s on one H100.", "HISS in our DFT code: both charges' relaxations, the points of both curves, and the searches for lower electronic states (161 atoms): 359 s on one H100.", "HISS relaxation of the perfect supercell, and band edges in the primitive cell, in our DFT code (160 atoms): 38 s on one H200.", "r²SCAN in our DFT code: both charges' relaxations, the points of both curves, and the searches for lower electronic states (161 atoms): 820 s on 32 vCPUs (Intel Xeon 6975P-C).", "r²SCAN relaxation of the perfect supercell, and band edges in the primitive cell, in our DFT code (160 atoms): 28 s on 32 vCPUs (AMD EPYC)."]}